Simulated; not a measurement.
{"formula": "Ca2ZnIn", "space_group": "P4/mmm", "property": "plasma frequency and Fermi velocity", "method": {"name": "r²SCAN", "program": "The DFT code and BoltzTraP2 26.3.1", "known_error": "In our tests on 28 metals, its plasma frequencies missed the measured ones by 13% in the median and were mostly too high, most of all in the magnets Fe and FeSn, at 1.7 and 2.6 times the measured."}, "notes": ["BoltzTraP2 interpolated the bands from 455 irreducible k-points. The sums over the Fermi surface are at 300 K, without spin–orbit coupling. The plasma frequency is Drude's, unscreened. All electrons are taken to have one mean free path λ, which isn't calculated. Correlations that make electrons heavier are left out."], "structure": {"cell": {"a": 3.674, "c": 7.79}, "sites": [["Ca", "2g", 0, 0, 0.2327], ["Zn", "1c", 0.5, 0.5, 0], ["In", "1d", 0.5, 0.5, 0.5]], "relaxed_in": "r²SCAN", "starting_structure": "a calculated one from the Alexandria database"}, "values": {"plasma_frequency_eV": 5.58, "rms_fermi_velocity_1e5_m_per_s": 7.77, "resistivity_times_mean_free_path_1e-16_ohm_m2": 13.5, "lowest_plasma_frequency_eV": 4.42, "highest_plasma_frequency_eV": 6.08, "resistivity_times_mean_free_path_along_best_axis_1e-16_ohm_m2": 11.8, "resistivity_times_mean_free_path_along_worst_axis_1e-16_ohm_m2": 18.9}, "ground_state": {"method": "r²SCAN", "program": "dft", "energy_above_hull_meV_per_atom": 30, "magnetic_order": "none"}, "notes_on_the_results": {"notes": ["The plasma frequency is 6.08 eV in the ab plane and 4.42 along c, with a root mean square of 5.58. On their own k-mesh, these sums have 0.52 states per eV and atom at the Fermi level.", "The resistivity times λ is 11.8 × 10⁻¹⁶ Ω m² in the ab plane and 18.9 along c, with a harmonic mean of 13.5.", "The remaining notes are on the crystal's structure and ground state.", "The crystal's relaxation began in space group Pmmm with 4 atoms in the primitive cell, and ended within 0.03 Å of the higher symmetry of space group P4/mmm."]}, "run_times": {"this_property": ["r²SCAN single point with band energies, 5 runs (4 atoms, 432 k-points): from 7 s (bands at 75 k-points) to 17 s (bands at 455 k-points) on 4 vCPUs (AMD EPYC), summing to 70 s.", "BoltzTraP2, band interpolation and Boltzmann transport, 3 runs (4 atoms, 5 bands): from 12 s (455 irreducible k-points) to 15 s (192 irreducible k-points) on 4 vCPUs (Intel Xeon), summing to 41 s.", "Together these used 7.4 vCPU-minutes."]}}